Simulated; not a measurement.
{"formula": "PrScO3", "space_group": "Pnma", "property": "relaxed structure and ground state", "method": {"name": "B3LYP", "program": "our DFT code", "in_general": "The crystal is relaxed with density functional theory in our DFT code, a plane-wave PAW code, using B3LYP, a hybrid functional that was fitted to molecules, with a fifth of exact exchange, with spin. DFT starts from a learned potential's guess (PET-MAD or PET-OMat) where that lies near the starting structure, and from the starting structure too where the guess goes far. A few collinear magnetic orders are tried wherever a moment survives, and the relaxation keeps the starting symmetry unless such an order lowers it. All this is at 0 K, for perfectly ordered crystals, without zero-point energy, spin–orbit coupling, a Hubbard U or long-range dispersion forces. Here r²SCAN relaxes each crystal first and searches its magnetic orders. B3LYP then relaxes it again on a coarser k-mesh, and its energy is corrected to the usual mesh by the change that r²SCAN shows between the two. In HSE06, where we tested it, that leaves an error of about 2 meV per atom in an insulator, and up to 20 in a metal. Where both functionals give a crystal no moments and a gap of over 0.15 eV, and r²SCAN shows that the coarser mesh displaces its structure, that is corrected in the same way.", "caveats": ["Holding 4f in the core can leave false steps in formation energy against La and Lu, which keep it in the valence. We haven't measured them in B3LYP. A frozen 4f shell overstates the lanthanides' contraction. In our r²SCAN tests against measured cells, insulators' volumes were typically 2% too large with Pr or Nd and 1 to 2% too small with Dy to Tm, against 0.5% too large with Y, La or Lu.", "Our PAW files hold the 4f electrons of Pr in the core, as those of a trivalent ion, so its 4f moments and levels are left out unless a method treats that shell by name."]}, "notes": ["Pr is calculated as trivalent, with its 4f electrons held in the core, so their moment and levels are left out. Its PAW file is pslibrary's, regenerated by Quantum ESPRESSO 7.5's atomic code with an added f projector that was set by agreement with VASP.", "Holding 4f in the core can leave false steps in formation energy against La and Lu, which keep it in the valence. We haven't measured them in B3LYP. A frozen 4f shell overstates the lanthanides' contraction. In our r²SCAN tests against measured cells, insulators' volumes were typically 2% too large with Pr or Nd and 1 to 2% too small with Dy to Tm, against 0.5% too large with Y, La or Lu."], "structure": {"cell": {"a": 5.858, "b": 8.119, "c": 5.652}, "sites": [["Pr", "4c", 0.054, 0.25, 0.4854], ["Sc", "4a", 0, 0, 0], ["O", "4c", 0.4617, 0.25, 0.6045], ["O", "8d", 0.2021, 0.5555, 0.7016]], "relaxed_in": "B3LYP", "starting_structure": "a measured one from the Crystallography Open Database", "before_relaxation": {"space_group": "Pnma", "cell": {"a": 5.78, "b": 8.025, "c": 5.608}, "sites": [["Pr", "4c", 0.0507, 0.25, 0.4879], ["Sc", "4a", 0, 0, 0], ["O", "4c", 0.4605, 0.25, 0.6052], ["O", "8d", 0.1992, 0.5555, 0.6977]]}}, "values": {"volume_Å3_per_atom": 13.44, "density_g_per_cm3": 5.78, "formation_energy_eV_per_atom": -3.79, "band_gap_eV": 6.3, "least_direct_gap_eV": 6.3, "magnetic_order_without_4f_moments": "none"}, "measured": ["Measured at 298 K: a = 5.780 Å, b = 8.025 Å and c = 5.608 Å (Gesing et al., Zeitschrift für Kristallographie - New Crystal Structures 224, 365, 2009; COD 8103032). The relaxed volume is 3.3% larger. In the measured cell, the relaxed fractional coordinates put every atom within 0.03 Å of its measured place."], "notes_on_the_results": {"notes": ["Relaxed PrScO₃: space group Pnma, 20 atoms in the primitive cell, 13.44 Å³ per atom, 5.78 g/cm³", "Neighbours: Pr has 8 O at 2.38 to 2.90 Å [1 more O at 3.38 Å]. Sc has 6 O (2 at 2.11 and 4 at 2.13 Å) [ScO₆ octahedron]. O1 has 2 Sc at 2.13 Å (145° apart) and 2 Pr at 2.38 and 2.48 Å. O2 has 2 Sc at 2.11 and 2.13 Å (147° apart) and 3 Pr (1 at 2.42, 1 at 2.67 and 1 at 2.90 Å). The shortest Pr–Sc distance is 3.31 Å and Pr–Pr 3.96 Å.", "Formation energy: −3.790 eV per atom, from double hcp Pr (space group P6_3/mmc), hcp Sc (space group P6_3/mmc, ferromagnetic in the lowest state that our search found in B3LYP, unlike the real metal) and O₂ molecules.", "Magnetism: no moments. Pr's 4f moment is left out, since its 4f electrons are held in the core.", "r²SCAN had relaxed the crystal to 13.15 Å³ per atom.", "Band gap (B3LYP): 6.30 eV, direct, at Γ. On this structure r²SCAN's gap is 4.83 eV, and direct."]}, "run_times": {"this_calculation": ["Our DFT code, r²SCAN single point, 4 runs (20 atoms): from 10 s (18 k-points) to 27 s (150 k-points) on 4 vCPUs (Intel Xeon), summing to 83 s.", "Our DFT code, r²SCAN relaxation (20 atoms, 36 k-points, 6 steps): 22 s on 4 vCPUs (Intel Xeon).", "Our DFT code, B3LYP relaxation (20 atoms, 18 k-points, 6 steps): 2.2 min on 16 vCPUs (AMD EPYC).", "Our DFT code, r²SCAN single point with band energies (20 atoms, 36 k-points, bands at 72 k-points): 13 s on 16 vCPUs (Intel Xeon).", "Our DFT code, r²SCAN single point with band energies, 2 runs (20 atoms, 36 k-points): 14 s (bands at 14 k-points) and 14 s (bands at 10 k-points) on 4 vCPUs (Intel Xeon).", "Our DFT code, B3LYP single point with band energies (20 atoms, 24 k-points, bands at 3 k-points): 48 s on 16 vCPUs (AMD EPYC).", "Together these used 60 vCPU-minutes."]}}